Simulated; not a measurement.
{"formula": "KHF2", "space_group": "I4/mcm", "property": "elastic stiffness", "method": {"name": "r²SCAN, from the stresses under strains of about 1% with the atoms relaxed, at 0 K", "program": "dft", "known_error": "In our tests of r²SCAN on semiconductors and insulators without moments, the bulk modulus was typically 6% from the measured one (167 crystals), and the shear modulus 4%, mostly too high (57)."}, "notes": ["The constants are the independent ones, in Voigt's notation, with x along a and y in the plane of a and b.", "The first three moduli are a polycrystal's, as Hill's means of Reuss's and Voigt's bounds, and they give the sound speeds and the Debye temperature. The hydrostatic bulk modulus is a single crystal's, in the limit of zero pressure. The minimum conductivity is Cahill's estimate of what vibrations alone would carry in the same solid fully disordered, at high temperature, and isn't the crystal's.", "An elastically stable crystal can still have unstable vibrations.", "The remaining notes are on the crystal's structure and ground state.", "The gap of a halide in r²SCAN is typically 25 to 35% too narrow, by our tests."], "structure": {"cell": {"a": 5.615, "c": 6.731}, "sites": [["K", "4a", 0, 0, 0.25], ["H", "4d", 0, 0.5, 0], ["F", "8h", 0.1434, 0.6434, 0]], "relaxed_in": "r²SCAN", "starting_structure": "a measured one from the Crystallography Open Database"}, "values": {"bulk_modulus_GPa": 31.7, "shear_modulus_GPa": 16.0, "young_modulus_GPa": 41.0, "poisson_ratio": 0.28, "elastically_stable": true, "elastic_constants_GPa": {"C11": 55.6, "C12": 27.4, "C13": 17.9, "C33": 49.9, "C44": 12.9, "C66": 24.0}, "density_g_per_cm3": 2.45, "hydrostatic_bulk_modulus_GPa": 31.5, "bulk_modulus_bounds_GPa": [31.5, 31.9], "shear_modulus_bounds_GPa": [15.4, 16.5], "universal_anisotropy_index": 0.35, "bulk_over_shear_modulus": 1.99, "young_moduli_along_x_y_z_GPa": [40.2, 40.2, 42.2], "linear_compressibilities_along_x_y_z_per_TPa": [9.14, 9.14, 13.5], "longitudinal_sound_speed_km_per_s": 4.66, "transverse_sound_speed_km_per_s": 2.56, "mean_sound_speed_km_per_s": 2.85, "debye_temperature_K": 358, "minimum_lattice_thermal_conductivity_W_per_m_K": 0.97}, "measured": ["Measured: bulk modulus 25.1 GPa (powder).", "Measured: density 2.37 g/cm³.", "Measured: density 2.37 g/cm³ (tetragonal, 298 K)."], "ground_state": {"method": "r²SCAN", "program": "dft", "energy_above_hull_meV_per_atom": 0, "magnetic_order": "none"}, "run_times": {"this_property": ["r²SCAN relaxation in a fixed cell for the elastic constants, 2 runs (8 atoms, 192 k-points, 3 steps): 6 to 8 s each on 16 vCPUs (AMD EPYC).", "r²SCAN relaxation in a fixed cell for the elastic constants, 2 runs (8 atoms, 192 k-points, 3 steps): 10 to 12 s each on 4 vCPUs (AMD EPYC).", "Together these used 5.2 vCPU-minutes."]}}